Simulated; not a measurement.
{"formula": "SrLa2In9", "space_group": "P4/mmm", "property": "relaxed structure and formation energy", "method": {"name": "r²SCAN", "program": "dft", "known_error": "On alloys and other crystals with few anions or none in our tests, it missed measured formation enthalpies by 0.05 eV per atom and volumes by 1.5% on average. Its competing phases and elements may have used any of our builds. Put on one zero, their energies agreed within 0.13 meV per atom in nine of ten, but about one magnetic run in fifty ended in another state."}, "notes": ["A learned potential took the relaxation's first steps, and DFT finished it. No distortion of lower symmetry was looked for, except any that an order of spins or orbitals brings, so the crystal may be unstable against one.", "The hull is built from a list of measured and predicted phases of these elements, in the same method. Most of those were relaxed by a learned potential and then loosely by DFT, which in a few left the potential's cell as it was.", "The states at the Fermi level are averaged over about 0.1 eV.", "A label such as In1 counts that element's sites, in the structure's order.", "The formation energy is relative to fcc Sr (ferromagnetic in r²SCAN, unlike the real metal; the moments lower that metal by about 8 meV per Sr atom), double hcp La and tetragonal In.", "Our list of phases has no other structure of this formula, so none was compared."], "values": {"formation_energy_eV_per_atom": -0.517, "energy_above_hull_meV_per_atom": 44, "cohesive_energy_eV_per_atom": 3.12, "band_gap_eV": 0.0, "states_at_fermi_level_per_eV_per_atom": 0.55, "unenhanced_sommerfeld_coefficient_mJ_per_K2_per_mol_of_atoms": 1.29, "density_g_per_cm3": 7.08, "volume_Å3_per_atom": 27.34, "magnetic_order": "none", "dimensions_of_bonding": 3, "is_polar": false, "nearest_neighbours_Å": {"La–In": 3.36, "In–In": 3.37, "Sr–In": 3.38}, "neighbours": {"Sr": "12 In (4 at 3.38 and 8 at 3.40 Å) [cuboctahedron]", "La": "12 In (4 at 3.36, 4 at 3.38 and 4 at 3.39 Å) [cuboctahedron]", "In1": "4 Sr at 3.38 Å and 8 In at 3.40 Å [cuboctahedron]", "In2": "4 La at 3.36 Å and 8 In (4 at 3.37 and 4 at 3.38 Å) [cuboctahedron]", "In3": "8 In (4 at 3.37 and 4 at 3.38 Å) and 4 La at 3.38 Å [cuboctahedron]", "In4": "8 In (6 at 3.38 and 2 at 3.40 Å), 2 La at 3.39 Å and 2 Sr at 3.40 Å [cuboctahedron]"}, "lowest_mixture_of_other_formulas": [{"formula": "LaIn3", "space_group": "P6_3/mmc", "share_of_atoms": 0.667, "formation_energy_eV_per_atom": -0.598, "structure_is_by_analogy": true}, {"formula": "SrIn4", "space_group": "I4/mmm", "share_of_atoms": 0.208, "formation_energy_eV_per_atom": -0.407, "structure_is_from": "the Materials Project"}, {"formula": "SrIn2", "space_group": "P6_3/mmc", "share_of_atoms": 0.125, "formation_energy_eV_per_atom": -0.621, "structure_is_from": "the Materials Project"}], "energy_above_that_mixture_meV_per_atom": 44}, "structure": {"cell": {"a": 4.777, "c": 14.375}, "sites": [["Sr", "1a", 0, 0, 0], ["La", "2g", 0, 0, 0.3354], ["In", "1c", 0.5, 0.5, 0], ["In", "2e", 0, 0.5, 0.5], ["In", "2h", 0.5, 0.5, 0.3343], ["In", "4i", 0, 0.5, 0.1682]], "relaxed_in": "r²SCAN", "before_relaxation": {"source": "a calculated one from the Alexandria database", "space_group": "P4/mmm", "cell": {"a": 4.812, "c": 14.436}, "sites": [["Sr", "1a", 0, 0, 0], ["La", "2g", 0, 0, 0.3357], ["In", "1c", 0.5, 0.5, 0], ["In", "2e", 0, 0.5, 0.5], ["In", "2h", 0.5, 0.5, 0.3343], ["In", "4i", 0, 0.5, 0.1691]]}}, "notes_on_the_results": {"notes": ["The relaxed crystal is itself among the listed phases, one from Alexandria.", "No lower state came from starting with parallel or opposed spins."]}, "run_times": {"relaxation_and_ground_state": ["The learned potential PET-MAD, first guess at the structure, which DFT may not use (12 atoms): 11 s on 4 vCPUs (AMD EPYC).", "r²SCAN single point, 6 runs (12 atoms): from 11 s (128 k-points, light settings) to 28 s (128 k-points, spin-polarised, light settings) on 4 vCPUs (AMD EPYC), summing to 1.9 min.", "r²SCAN single point, 4 runs (24 atoms, 64 k-points, spin-polarised, light settings): 13 to 16 s each on 16 vCPUs (AMD EPYC), summing to 57 s.", "r²SCAN relaxation, 2 runs (12 atoms, 4 steps): 11 s (128 k-points) and 14 s (288 k-points) on 16 vCPUs (AMD EPYC).", "r²SCAN single point with band energies (12 atoms, 128 k-points, bands at 85 k-points): 10 s on 16 vCPUs (AMD EPYC).", "Together these used 33 vCPU-minutes."]}}